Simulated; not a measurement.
{"formula": "NiRh5Zn4", "space_group": "P4/mmm", "property": "orbital make-up of the electronic states", "method": {"name": "r²SCAN, with Löwdin's projections of the states", "program": "our DFT code", "known_error": "In our tests on 61 crystals, our DFT code and VASP agreed within 0.05 eV on a centre and 1 point on a share nine times in ten, but another choice of orbitals often changes a share by 10 to 60% of itself, and typically moves a centre by 0.1 eV, or by 0.3 for an early metal's d and 0.7 for a metal's p."}, "notes": ["Our DFT code projects the states on free atoms' orbitals, made orthogonal by Löwdin's method, and our own script averages over energy, so counts and shares are approximate.", "A shell's centre is the mean energy of the middle 80% of its filled states, over all its element's atoms, and its marks are the means around their 10% and 90% points. Its count includes its share of the bonds, so a formally empty shell has one too.", "In our tests against measurement (in arXiv:1505.05245 and arXiv:2007.11150), r²SCAN put the d states of Zn and Cd 1.6 to 3.2 eV too high.", "Energies are from the Fermi level, and states are counted down to −12 eV, or −17 for Zn 3d. A shell may have gaps between its marks, so its centre is a mean and needn't be a level. Weight in a distant band can pull a mark far out, and the centre too.", "Densities of states are of both spins, and are converged to about 5%, except beside narrow peaks and in dips. Those at the Fermi level are averaged over about 0.1 eV, so beside a steep edge they take in its tail.", "The rest of the states lies in shells that aren't named, such as most elements' outer s, or in no orbital, as between the atoms. Most metals' empty p shells aren't projected on, so their neighbours' counts and shares take in part of that weight.", "The remaining notes are on the crystal's structure and ground state.", "r²SCAN can give a metal moments that are too large, or that the real one lacks, and can choose the wrong order."], "caution": "The crystal's structure or ground state is in some doubt; see the notes after the results.", "values": {"filled_shells": {"Ni 3d": {"electrons_per_atom": 8.6, "centre_eV": -2.35, "lower_mark_eV": -4.2, "upper_mark_eV": -0.6}, "Rh 4d": {"electrons_per_atom": 8.6, "centre_eV": -2.13, "lower_mark_eV": -4.8, "upper_mark_eV": -0.5}, "Zn 3d": {"electrons_per_atom": 10.0, "centre_eV": -6.77, "lower_mark_eV": -7.1, "upper_mark_eV": -5.8}}, "states_at_the_fermi_level_per_eV_per_atom": 0.53, "mean_states_per_eV_per_atom_in_ranges_from_the_fermi_level": {"−1.5 to 0 eV": 1.38, "−0.3 to 0 eV": 0.74, "0 to 0.3 eV": 0.49, "0 to 1.5 eV": 0.37}, "shares_at_the_fermi_level_percent": {"Rh 4d": 63, "Ni 3d": 14, "Zn 3d": 2, "the rest": 22}, "states_at_the_fermi_level_per_eV_per_atom_of_its_element": {"Ni 3d": 0.72, "Rh 4d": 0.67, "Zn 3d": 0.02}}, "structure": {"cell": {"a": 2.976, "c": 14.863}, "sites": [["Ni", "1a", 0, 0, 0], ["Rh", "1d", 0.5, 0.5, 0.5], ["Rh", "2h", 0.5, 0.5, 0.0957], ["Rh", "2h", 0.5, 0.5, 0.2979], ["Zn", "2g", 0, 0, 0.1981], ["Zn", "2g", 0, 0, 0.3992]], "relaxed_in": "r²SCAN", "starting_structure": "a calculated one from the Alexandria database"}, "ground_state": {"method": "r²SCAN", "program": "our DFT code", "energy_above_hull_meV_per_atom": 19, "magnetic_order": "ferromagnetic", "kind_of_order_is_decided_in_this_method": false}, "notes_on_the_results": {"notes": ["Within 1.5 eV of the Fermi level the density of states, per eV and atom and averaged over about 0.1 eV, is highest (1.85) at −0.55 eV. Within 1.5 eV of the Fermi level it is lowest (0.16) at +1.35 eV.", "The remaining notes are on the crystal's structure and ground state.", "The magnetic order is undecided, since the lowest states are too close to rank with confidence."]}, "run_times": {"this_property": ["Our DFT code, r²SCAN single point with density of states (10 atoms, 432 k-points, 2,420-point k-mesh for the density of states, spin-polarised): 46 s on 16 vCPUs (AMD EPYC)."]}}